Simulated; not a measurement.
{"formula": "Ti2O3", "space_group": "R-3c", "property": "relaxed structure and ground state", "method": {"name": "LDA", "program": "dft", "in_general": "The crystal is relaxed with density functional theory in a plane-wave PAW code, using LDA, the local density approximation, with spin. DFT starts from a learned potential's guess (PET-MAD or PET-OMat) where that lies near the starting structure, and from the starting structure too where the guess goes far. A few collinear magnetic orders are tried wherever a moment survives, and the relaxation keeps the starting symmetry unless such an order lowers it. All this is at 0 K, for perfectly ordered crystals, without zero-point energy, spin–orbit coupling, a Hubbard U or long-range dispersion forces.", "caveats": ["Its PAW files were made for PBE, and in tests two programs' LDA formation energies typically differed by 0.01 eV per atom, and by 0.02 in oxides."]}, "structure": {"cell": {"a": 4.994, "c": 13.755}, "sites": [["Ti", "12c", 0, 0, 0.1543], ["O", "18e", 0.3114, 0, 0.25]], "relaxed_in": "LDA", "starting_structure": "a measured one from the Crystallography Open Database", "before_relaxation": {"space_group": "R-3c", "cell": {"a": 5.149, "c": 13.642}, "sites": [["Ti", "12c", 0, 0, 0.155], ["O", "18e", 0.317, 0, 0.25]]}}, "values": {"volume_Å3_per_atom": 9.9, "density_g_per_cm3": 4.82, "formation_energy_eV_per_atom": -3.292, "band_gap_eV": 0.0, "magnetic_order": "none"}, "measured": ["Measured at an unlisted temperature: a = 5.149 Å and c = 13.642 Å (Zeitschrift für Kristallographie 117, 235, 1962; COD 9008082). The relaxed volume is 5.2% smaller. In the measured cell, the relaxed fractional coordinates put every atom within 0.03 Å of its measured place."], "notes_on_the_results": {"notes": ["Relaxed Ti₂O₃: space group R-3c, 10 atoms in the primitive cell, 9.90 Å³ per atom, 4.82 g/cm³", "Neighbours: Ti has 6 O (3 at 1.98 and 3 at 2.04 Å) [TiO₆ octahedron, angles 83 to 98°]. O has 4 Ti (2 at 1.98 and 2 at 2.04 Å). The shortest Ti–Ti distance is 2.63 Å.", "Formation energy: −3.292 eV per atom, from ω-Ti (space group P6/mmm; LDA puts this form 24 meV per atom lower than hcp Ti) and O₂ molecules.", "Magnetism: no moments. No lower state came from starting with parallel or opposed spins.", "Band gap (LDA): none, so it is a metal. The density of states at the Fermi level, averaged over about 0.1 eV, is 0.42 per eV per atom."]}, "run_times": {"this_calculation": ["LDA single point, 10 runs: from 3 s (10 atoms, 6×6×6 k-mesh, light settings) to 18 s (10 atoms, 6×6×6 k-mesh, spin-polarised, light settings) on 4 vCPUs, summing to 1.7 min.", "LDA relaxation (10 atoms, 432 k-points, 7 steps): 17 s on 4 vCPUs (AMD EPYC).", "LDA single point with band energies (10 atoms, 448 k-points, bands at 247 k-points): 9 s on 4 vCPUs (AMD EPYC).", "Together these used 8.5 vCPU-minutes."]}}